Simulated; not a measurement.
{"formula": "RbCe2CuS4", "space_group": "Cmcm", "property": "band gap", "method": {"name": "HSE06, without phonons or spin–orbit coupling", "program": "dft", "known_error": "We have no test on such magnets, and in our tests on 44 magnetic insulators of 3d metals HSE06 missed the measured gap by 0.7 eV on average."}, "notes": ["Whether the gap is direct is judged in the zone of the magnetic cell, which is twice as large as the crystal's primitive cell and folds its bands.", "The remaining notes are on the crystal's structure and ground state.", "r²SCAN leaves the 4f electron of trivalent Ce at the Fermi level, which can make an insulator a metal. A partly filled 4f shell has several states in r²SCAN, and a calculation can end in one that is up to 0.1 eV per atom above the lowest.", "r²SCAN+rVV10 can choose the wrong magnetic order, or give one to a crystal that really has none."], "caution": "The crystal's structure or ground state is in some doubt; see the notes after the results.", "values": {"band_gap_eV": 2.02, "gap_type": "direct", "least_direct_gap_eV": 2.02}, "structure": {"cell": {"a": 4.105, "b": 14.133, "c": 13.992}, "sites": [["Rb", "4c", 0, 0.1044, 0.25], ["Ce", "8f", 0, 0.3654, 0.0601], ["Cu", "4c", 0, 0.8342, 0.25], ["S", "4a", 0, 0, 0], ["S", "4c", 0, 0.4222, 0.25], ["S", "8f", 0, 0.2606, 0.6144]], "relaxed_in": "r²SCAN+rVV10", "starting_structure": "a calculated one, made by putting other elements into a structure from the Materials Project or the Crystallography Open Database and relaxing it with the learned potential PET-OMat"}, "ground_state": {"method": "r²SCAN+rVV10", "program": "dft", "energy_above_hull_meV_per_atom": 0, "band_gap_eV": 0.27, "magnetic_order": "antiferromagnetic", "kind_of_order_is_decided_in_this_method": false}, "notes_on_the_results": {"notes": ["The remaining notes are on the crystal's structure and ground state.", "The magnetic order is undecided, since the lowest states are too close to rank with confidence.", "The gap depends on the order: in r²SCAN+rVV10 and on the same k-points, another state, with a net moment of 1.0 μB per formula unit, has a gap that is 0.09 eV narrower."]}, "run_times": {"this_property": ["HSE06 single point with band energies (32 atoms, 10 k-points, bands at 7 k-points, spin-polarised): 23 min on 32 vCPUs (Intel Xeon)."]}}